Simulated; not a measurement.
{"formula": "Ce2Pt8P", "space_group": "Amm2", "property": "plasma frequency and Fermi velocity", "method": {"name": "r²SCAN", "program": "The DFT code and BoltzTraP2 26.3.1", "known_error": "In our tests on 28 metals, its plasma frequencies missed the measured ones by 13% in the median and were mostly too high, most of all in the magnets Fe and FeSn, at 1.7 and 2.6 times the measured."}, "notes": ["BoltzTraP2 interpolated the bands from 3220 irreducible k-points. The sums over the Fermi surface are at 300 K, without spin–orbit coupling. The plasma frequency is Drude's, unscreened. All electrons are taken to have one mean free path λ, which isn't calculated. Correlations that make electrons heavier are left out.", "These are the figures of the magnetic order that is given, and can change much with that order.", "Where Ce's 4f states lie at the Fermi level, their correlation can make the real velocity and plasma frequency far lower.", "The remaining notes are on the crystal's structure and ground state.", "r²SCAN leaves the 4f electron of trivalent Ce at the Fermi level, which can make an insulator a metal. A partly filled 4f shell has several states in r²SCAN, and a calculation can end in one that is up to 0.1 eV per atom above the lowest.", "r²SCAN can give a metal moments that are too large, or that the real one lacks, and can choose the wrong order."], "caution": "The crystal's structure or ground state is in some doubt; see the notes after the results.", "values": {"plasma_frequency_eV": 3.05, "rms_fermi_velocity_1e5_m_per_s": 3.24, "resistivity_times_mean_free_path_1e-16_ohm_m2": 20.8, "lowest_plasma_frequency_eV": 2.59, "highest_plasma_frequency_eV": 3.57, "resistivity_times_mean_free_path_along_best_axis_1e-16_ohm_m2": 15.5, "resistivity_times_mean_free_path_along_worst_axis_1e-16_ohm_m2": 28.6, "spin_polarisation_of_current_percent": -25}, "structure": {"cell": {"a": 4.272, "b": 17.46, "c": 5.42}, "sites": [["Ce", "4d", 0, 0.1244, 0], ["Pt", "2a", 0, 0, 0.4898], ["Pt", "2b", 0.5, 0, 0.8636], ["Pt", "4d", 0, 0.2008, 0.5024], ["Pt", "4e", 0.5, 0.1097, 0.4949], ["Pt", "4e", 0.5, 0.247, 0.7592], ["P", "2b", 0.5, 0, 0.2717]], "relaxed_in": "r²SCAN", "starting_structure": "a calculated one from the Materials Project"}, "ground_state": {"method": "r²SCAN", "program": "dft", "energy_above_hull_meV_per_atom": 0, "magnetic_order": "ferromagnetic", "kind_of_order_is_decided_in_this_method": false}, "notes_on_the_results": {"notes": ["The plasma frequency is 3.57 eV along a, 2.91 along c and 2.59 along b, with a root mean square of 3.05.", "The resistivity times λ is 15.5 × 10⁻¹⁶ Ω m² along a, 22.2 along c and 28.6 along b, with a harmonic mean of 20.8.", "The mean plasma frequency is 1.87 eV for the majority spin and 2.41 eV for the minority spin, which add in squares. In these sums the two spins have 0.44 and 0.19 states per eV and atom, with root-mean-square velocities of 2.37 and 4.68 × 10⁵ m/s. With one relaxation time, the current's spin polarisation is 25%, in favour of the minority spin.", "The remaining notes are on the crystal's structure and ground state.", "The magnetic order is undecided, since the lowest states are too close to rank with confidence."]}, "run_times": {"this_property": ["r²SCAN single point with band energies, 17 runs (11 atoms, 432 k-points, spin-polarised): from 6.8 min (bands at 79 k-points) to 11 min (bands at 460 k-points) on 16 vCPUs (AMD EPYC), summing to 2.5 h.", "BoltzTraP2, band interpolation and Boltzmann transport, 4 runs (11 atoms, 14 bands): from 5 s (79 irreducible k-points) to 13 s (1,187 irreducible k-points) on 4 vCPUs (AMD EPYC), summing to 30 s.", "BoltzTraP2, band interpolation and Boltzmann transport (11 atoms, 14 bands, 3,220 irreducible k-points): 74 s on 32 vCPUs (AMD EPYC).", "Together these used 40 vCPU-hours."]}}